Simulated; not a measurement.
{"formula": "Ca2As", "space_group": "I4/mmm", "property": "Seebeck coefficient against doping and temperature", "of": {"carriers": "holes"}, "method": {"name": "Boltzmann equation at a constant relaxation time, on r²SCAN's bands with spin–orbit coupling and without rVV10", "program": "The DFT code and BoltzTraP2 26.3.1", "known_error": "In our tests on six undoped semimetals at 300 K, it had the wrong sign in four, and missed the measured coefficients by 9 to 177 μV/K. In later tests with the DFT code on ScAs and WSi₂, whose bands overlap by over 1 eV, it had the right signs, and missed their small coefficients by up to 7 μV/K. In our tests on 18 doped crystals with gaps under 1 eV in r²SCAN, it missed 76 measured coefficients by 24 μV/K in the median, and nine in ten by under 100."}, "notes": ["BoltzTraP2 interpolated the bands from 112 k-points that symmetry leaves distinct, and misses further points near the edges by about 1 meV.", "Each mass is that of one parabolic band with as many holes and the same conductivity or Seebeck coefficient. Those are of the holes alone, and count the undoped crystal's own among them.", "The values without an axis are for grains of all orientations side by side.", "While one sign of carrier conducts, the coefficient depends on how the relaxation time changes with energy, and not on its length. The second set of values has scattering in proportion to the density of states, which in doped crystals missed measurements by more, nearly always falling short, and sometimes had the wrong sign. Among undoped semimetals it had the measured sign in CoSi, NbP, NbAs, TaAs and ScAs, but on r²SCAN's bands not in Fe₂VAl.", "Doping only moves the Fermi level in the static crystal's bands, which is crude at 10²¹ per cm³. Phonon drag and polarons are left out, and whether the crystal can be so doped or so heated isn't calculated."], "caution": "Some of these results are doubtful; see the notes after them.", "values": {"net_doping_per_cm3": [1e+18, 1e+19, 1e+20, 1e+21], "seebeck_coefficient_microvolt_per_K": {"300 K": [-16, -14, 7, 57], "600 K": [-25, -24, -11, 62], "900 K": [-34, -33, -24, 47]}, "seebeck_coefficient_with_scattering_by_density_of_states_microvolt_per_K": {"300 K": [-99, -99, -91, 52], "600 K": [-90, -90, -88, 5], "900 K": [-85, -85, -84, -35]}, "seebeck_coefficient_by_axis_microvolt_per_K": {"a": {"300 K": [-26, -24, -4, 59], "600 K": [-33, -32, -20, 62], "900 K": [-39, -38, -30, 45]}, "c": {"300 K": [156, 155, 143, 43], "600 K": [150, 149, 143, 68], "900 K": [104, 105, 108, 74]}}, "conductivity_over_relaxation_time_1e18_per_ohm_m_s": {"300 K": [7.2, 7.1, 7.1, 13], "600 K": [11, 11, 11, 15], "900 K": [15, 15, 15, 16]}, "conductivity_over_relaxation_time_by_axis_1e18_per_ohm_m_s": {"a": {"300 K": [10, 10, 9.8, 18], "600 K": [16, 16, 16, 20], "900 K": [22, 22, 21, 23]}, "c": {"300 K": [1.2, 1.3, 1.6, 4.6], "600 K": [1.5, 1.5, 1.8, 4.0], "900 K": [1.8, 1.8, 1.9, 3.6]}}, "undoped_seebeck_coefficient_microvolt_per_K": {"300 K": -16, "600 K": -25, "900 K": -34}, "undoped_seebeck_coefficient_with_scattering_by_density_of_states_microvolt_per_K": {"300 K": -99, "600 K": -90, "900 K": -85}, "undoped_seebeck_coefficient_by_axis_microvolt_per_K": {"a": {"300 K": -26, "600 K": -33, "900 K": -39}, "c": {"300 K": 156, "600 K": 150, "900 K": 104}}, "undoped_conductivity_over_relaxation_time_1e18_per_ohm_m_s": {"300 K": 7.2, "600 K": 11, "900 K": 15}, "undoped_conductivity_over_relaxation_time_by_axis_1e18_per_ohm_m_s": {"a": {"300 K": 10, "600 K": 16, "900 K": 22}, "c": {"300 K": 1.2, "600 K": 1.5, "900 K": 1.8}}, "undoped_carriers_of_each_sign_per_cm3": {"300 K": 1.6e+20, "600 K": 2.7e+20, "900 K": 3.8e+20}, "fermi_level_below_the_valence_band_top_eV": {"300 K": [-0.01, -0.01, 0.0, 0.08], "600 K": [-0.03, -0.03, -0.02, 0.08], "900 K": [-0.05, -0.05, -0.04, 0.07]}, "conductivity_mass_in_electron_masses": {"300 K": [1.9, 1.9, 1.9, 2.2], "600 K": [2.1, 2.1, 2.1, 2.3], "900 K": [2.3, 2.3, 2.3, 2.5]}, "seebeck_mass_in_electron_masses": {"300 K": [3.3, 3.3, 3.2, 2.3], "600 K": [2.4, 2.4, 2.4, 2.0], "900 K": [2.0, 2.0, 2.0, 1.8]}, "highest_power_factor_over_relaxation_time_1e10_W_per_m_K2_s": {"300 K": 4.4, "600 K": 5.7, "900 K": 3.7}, "doping_at_that_power_factor_per_cm3": {"300 K": 9e+20, "600 K": 1e+21, "900 K": 1e+21}, "seebeck_coefficient_at_that_power_factor_microvolt_per_K": {"300 K": 60, "600 K": 62, "900 K": 47}, "overlap_of_these_bands_eV": 0.02}, "structure": {"cell": {"a": 4.529, "c": 15.754}, "sites": [["Ca", "4c", 0, 0.5, 0], ["Ca", "4e", 0, 0, 0.179], ["As", "4e", 0, 0, 0.3656]], "relaxed_in": "r²SCAN+rVV10", "starting_structure": "a calculated one from the Materials Project"}, "ground_state": {"method": "r²SCAN+rVV10", "program": "dft", "energy_above_hull_meV_per_atom": 47, "magnetic_order": "none"}, "notes_on_the_results": {"notes": ["The undoped crystal's own electrons and holes change the coefficient by 10 μV/K or more up to 10²¹ per cm³ at 300 K, up to 10²¹ at 600 K and up to 10²¹ at 900 K, and the second set's often at heavier doping and lower temperature too. Those values, of which some even have their sign reversed, hang on the overlap, and on giving electrons and holes the same relaxation time. r²SCAN can close a real gap. HSE06 gives these bands a gap of 0.39 eV.", "The bands have an overlap of 0.02 eV, against a gap or overlap of under 0.05 eV without spin–orbit coupling. A narrow gap or an overlap can change much with the method, and these results with it.", "Within 0.3 eV of their top, the valence bands have maxima at a point near k = (0.44, 0.44, 0.67) (one valley). Here k is in the reciprocal axes of the conventional cell. Valleys with a barrier of under 15 meV between them count as one.", "If the real crystal has a gap, even HSE06 may leave it too narrow or closed, since the structure was relaxed without one, which can move the bonds that set it.", "The undoped values hang on the overlap, and the coefficient above all on the assumption that electrons and holes have the same relaxation time.", "The highest power factor is sought among the dopings of 10¹⁷ to 10²¹ per cm³ that give the coefficient the carriers' own sign, and leave the Fermi level within 0.5 eV of the overlap. At 600 and 900 K it is still rising at one of those limits. At 300, 600 and 900 K its coefficient is under 100 μV/K in size, so the carriers' own conduction of heat would leave a poor thermoelectric."]}, "run_times": {"this_property": ["r²SCAN single point, 3 runs (6 atoms): from 7 s (75 k-points) to 12 s (512 k-points) on 4 vCPUs (AMD EPYC), summing to 28 s.", "r²SCAN single point with band energies, 2 runs (6 atoms, 288 k-points): 13 s (bands at 31 k-points) and 17 s (bands at 128 k-points) on 4 vCPUs (AMD EPYC).", "r²SCAN single point with band energies (6 atoms, 288 k-points, bands at 545 k-points): 11 s on 16 vCPUs (AMD EPYC).", "r²SCAN+SOC single point with band energies, 3 runs (6 atoms, 400 k-points): from 12 s (bands at 30 k-points) to 16 s (bands at 64 k-points) on 16 vCPUs (AMD EPYC), summing to 40 s.", "BoltzTraP2, band interpolation and Boltzmann transport (6 atoms, 4 bands, 112 irreducible k-points): 4 s on 4 vCPUs (Intel Xeon).", "BoltzTraP2, band interpolation and search for valleys (6 atoms, 4 bands, 112 irreducible k-points): 2 s on 4 vCPUs (Intel Xeon).", "Together these used 18 vCPU-minutes."]}}